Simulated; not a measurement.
{"formula": "RbFe2Se3", "space_group": "Cmcm", "property": "orbital make-up of the electronic states", "method": {"name": "r²SCAN+rVV10, with Löwdin's projections of the states", "program": "our DFT code", "known_error": "In our tests on 61 crystals, our DFT code and VASP agreed within 0.05 eV on a centre and 1 point on a share nine times in ten, but another choice of orbitals often changes a share by 10 to 60% of itself, and typically moves a centre by 0.1 eV, or by 0.3 for an early metal's d and 0.7 for a metal's p."}, "notes": ["Our DFT code projects the states on free atoms' orbitals, made orthogonal by Löwdin's method, and our own script averages over energy, so counts and shares are approximate.", "A shell's centre is the mean energy of the middle 80% of its filled states, over all its element's atoms, and its marks are the means around their 10% and 90% points. Its count includes its share of the bonds, so a formally empty shell has one too.", "Energies are from the valence-band top, and states are counted down to −12 eV, or −17 for Rb 4p and Se 4p. A shell may have gaps between its marks, so its centre is a mean and needn't be a level. Weight in a distant band can pull a mark far out, and the centre too.", "The shares of the highest filled and the lowest empty state are means over any states that are degenerate with them. Those within 0.3 eV can differ, since a flatter band nearby can outweigh that state.", "The rest of the states lies in shells that aren't named, such as most elements' outer s, or in no orbital, as between the atoms. Most metals' empty p shells aren't projected on, so their neighbours' counts and shares take in part of that weight.", "These states are calculated without spin–orbit coupling, which would split Rb 4p and Se 4p.", "The remaining notes are on the crystal's structure and ground state.", "Without a U, the gap in r²SCAN+rVV10 of a compound with moments on an open d shell can be several times too narrow.", "r²SCAN+rVV10 can choose the wrong magnetic order, or give one to a crystal that really has none."], "values": {"filled_shells": {"Rb 4p": {"electrons_per_atom": 6.0, "centre_eV": -10.74, "lower_mark_eV": -10.8, "upper_mark_eV": -10.7}, "Fe 3d": {"electrons_per_atom": 6.4, "centre_eV": -3.15, "lower_mark_eV": -4.8, "upper_mark_eV": -0.7}, "Se 4p": {"electrons_per_atom": 4.8, "centre_eV": -2.62, "lower_mark_eV": -4.9, "upper_mark_eV": -0.7}}, "shares_within_0.3_eV_of_the_valence_band_top_percent": {"Fe 3d": 60, "Se 4p": 35, "the rest": 5}, "shares_within_0.3_eV_of_the_conduction_band_bottom_percent": {"Fe 3d": 75, "Se 4p": 19, "the rest": 6}, "shares_of_the_highest_filled_state_percent": {"Se 4p": 69, "Fe 3d": 27, "the rest": 3}, "shares_of_the_lowest_empty_state_percent": {"Fe 3d": 72, "Se 4p": 20, "the rest": 8}}, "structure": {"cell": {"a": 9.405, "b": 11.617, "c": 5.692}, "sites": [["Rb", "4c", 0, 0.1645, 0.25], ["Fe", "8e", 0.357, 0, 0], ["Se", "4c", 0, 0.6246, 0.25], ["Se", "8g", 0.2207, 0.8846, 0.25]], "relaxed_in": "r²SCAN+rVV10", "starting_structure": "a calculated one from the Materials Project"}, "ground_state": {"method": "r²SCAN+rVV10", "program": "our DFT code", "energy_above_hull_meV_per_atom": 0, "magnetic_order": "antiferromagnetic"}, "notes_on_the_results": {"notes": ["The highest energy at which Rb 4p holds most of the states is −10.63 eV, and the next band begins 5.10 eV above that."]}, "run_times": {"this_property": ["Our DFT code, r²SCAN+rVV10 single point with density of states (24 atoms, 60 k-points, 320-point k-mesh for the density of states, spin-polarised): 4.3 min on 16 vCPUs (AMD EPYC)."]}}